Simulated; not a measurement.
{"formula": "BaCr10O15", "space_group": "Cmce", "property": "band gap", "method": {"name": "HSE06, without phonons or spin–orbit coupling", "program": "dft", "known_error": "In our tests on 44 magnetic insulators of 3d metals, HSE06 missed the measured gap, mostly an edge of absorption, by 0.7 eV on average, and was usually too wide."}, "notes": ["Whether the gap is direct is judged in the zone of the magnetic cell, which is twice as large as the crystal's primitive cell and folds its bands.", "HSE06 can hold up moments and open a false gap in a compound that is really a metal, as many with one d electron or a mixed valence are.", "The remaining notes are on the crystal's structure and ground state.", "r²SCAN+U can choose the wrong magnetic order, or give one to a crystal that really has none."], "caution": "The crystal's structure or ground state is in some doubt; see the notes after the results.", "values": {"band_gap_eV": 0.86, "gap_type": "direct", "least_direct_gap_eV": 0.86, "sizes_of_the_largest_moments_within_atomic_spheres_μB": {"Cr": 2.8}}, "structure": {"cell": {"a": 11.528, "b": 10.146, "c": 9.447}, "sites": [["Ba", "4a", 0, 0, 0], ["Cr", "8f", 0, 0.1826, 0.3651], ["Cr", "16g", 0.1265, 0.0838, 0.6422], ["Cr", "16g", 0.2453, 0.1642, 0.1167], ["O", "4b", 0.5, 0, 0], ["O", "8d", 0.2553, 0, 0], ["O", "8e", 0.25, 0.3164, 0.25], ["O", "8f", 0, 0.1473, 0.7577], ["O", "16g", 0.1295, 0.2367, 0.5037], ["O", "16g", 0.1308, 0.091, 0.2577]], "relaxed_in": "r²SCAN+U (U = 1 eV on Cr)", "starting_structure": "a measured one from the Crystallography Open Database"}, "ground_state": {"method": "r²SCAN+U", "program": "dft", "energy_above_hull_meV_per_atom": 39, "band_gap_eV": 0.31, "magnetic_order": "antiferromagnetic"}, "notes_on_the_results": {"notes": ["The remaining notes are on the crystal's structure and ground state.", "The lowest calculated mixture of competing phases rests on the fitted energy of Cr, with which that metal's compounds are usually off by 0.1 eV for each of its atoms, and seldom by over 0.3. Alloys and other metal-rich compounds of Cr are left out in r²SCAN+U, and one of them might lower the mixture.", "In its magnetic order, a distortion strains the crystal by up to 0.4% and shifts atoms by up to 0.06 Å, which is averaged out in the structure that is given."]}, "run_times": {"this_property": ["HSE06 single point, 2 runs (104 atoms, 4 k-points, spin-polarised): 66 to 77 s each on 32 vCPUs (AMD EPYC).", "PBEsol+U single point, 6 runs (104 atoms, 4 k-points, spin-polarised): 16 to 62 s each on 16 vCPUs (AMD EPYC), summing to 3.4 min.", "PBEsol+U search for the lowest filling of the orbitals (104 atoms, 4 k-points, spin-polarised, light settings): 14 min on 16 vCPUs (AMD EPYC).", "Together these used 6.0 vCPU-hours."]}}